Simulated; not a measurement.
{"formula": "Rb3PaNp2Se6", "space_group": "C2/m", "property": "Bader charges", "method": {"name": "r²SCAN+rVV10, with Bader's analysis of the density", "program": "our DFT code", "known_error": "In our tests on over 100 crystals, our DFT code's and VASP's mean charges of an element differed by 0.01 e in the median, and by about 0.3 e at most, in perchlorates, where our DFT code's match a calculation with all the electrons."}, "notes": ["A Bader charge is not an oxidation state: in a salt it's usually smaller, and in an alloy it also counts how the atoms share the space.", "Our own script averages the atoms' charges, and gives any maximum of the density on a bond between two like atoms of a non-metal or metalloid to those atoms.", "The values leave out spin–orbit coupling.", "The remaining notes are on the crystal's structure and ground state.", "Few compounds of Pa have been made, so a missing competing phase is likelier than usual.", "A partly filled 5f shell has several states in r²SCAN, and a calculation can end in one that is up to 0.1 eV per atom above the lowest, with another gap and another ranking of the magnetic orders.", "The ground state's moments on protactinium and neptunium are the spins alone, without the orbital moments that spin–orbit coupling brings. The real moments on protactinium and neptunium, and their order, may be quite different, or they may vanish.", "r²SCAN puts the filled 5f levels of protactinium and neptunium too high and the empty ones too low, which can close a gap, and then makes its magnetic order unreliable.", "r²SCAN+rVV10 can give a metal moments that are too large, or that the real one lacks, and can choose the wrong order."], "caution": "Some of these results are doubtful; see the notes after them.", "structure": {"cell": {"a": 7.435, "b": 12.851, "c": 8.307, "beta": 107.2}, "sites": [["Rb", "2a", 0, 0, 0], ["Rb", "4g", 0, 0.3321, 0], ["Pa", "2d", 0, 0.5, 0.5], ["Np", "4h", 0, 0.168, 0.5], ["Se", "4i", 0.2398, 0, 0.703], ["Se", "8j", 0.2331, 0.3361, 0.7034]], "relaxed_in": "r²SCAN+rVV10", "starting_structure": "a calculated one from the Alexandria database"}, "values": {"mean_charges_e": null}, "ground_state": {"method": "r²SCAN+rVV10", "program": "our DFT code", "energy_above_hull_meV_per_atom": 13, "magnetic_order": "ferromagnetic", "kind_of_order_is_decided_in_this_method": false}, "notes_on_the_results": {"notes": ["A run for this analysis departs from the ground state's: the energy differs by over 25 meV per atom. So one of the two isn't converged, or they are in different states. For that reason its figures, which follow, don't count as the crystal's values.", "Bader charges, in e, as each element's mean: Rb +0.78, Pa +2.00, Np +1.73 and Se −1.30.", "The atoms' regions have mean volumes, in Å³, of: Rb 28.4, Pa 22.7, Np 22.9 and Se 37.6.", "The remaining notes are on the crystal's structure and ground state.", "The magnetic order is undecided, since the states that were compared may fill their orbitals differently."]}, "run_times": {"this_property": ["Our DFT code, r²SCAN+rVV10 single point with Bader charges (12 atoms, 240 k-points, spin-polarised): 14 min on 16 vCPUs (Intel Xeon)."]}}